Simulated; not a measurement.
{"formula": "BaEuSiS4", "space_group": "P2_1/m", "property": "magnetic ordering temperature, exchange couplings and magnons", "method": {"name": "r²SCAN+U (U = 5.4 eV on Eu) linear response, with a classical Monte Carlo", "program": "The DFT code and UppASD 6.0.2", "known_error": "It gave 0.5 to 2.9 times the measured one, and came within a quarter for none."}, "notes": ["These values belong to the calculated collinear order, which may well not be the real one, and another order would have others.", "The spins are turned slightly, with all the electrons free to relax, and the energy is mapped on E = −Σ J e·e over pairs of unit vectors, so a positive J favours parallel spins.", "The Curie–Weiss temperature is much rougher than an ordering temperature, and can have the wrong sign where couplings compete.", "A coupling's neighbours are the number of such pairs that an atom of its first site has, on average.", "With the same couplings, quantum spins S would have mean-field and Curie–Weiss temperatures (S + 1)/S times as large as these classical ones.", "The model leaves out the spins' dipolar energy, which matters where they order at a few kelvin.", "With a U the couplings and magnons may still be too strong. Classical spins order too low, which can hide that in the temperature.", "The remaining notes are on the crystal's structure and ground state.", "r²SCAN can make the volume of a compound of divalent Eu 5% too small.", "r²SCAN puts europium's filled 4f states too high, so the real gap may be much wider than r²SCAN's.", "r²SCAN+rVV10 can choose the wrong magnetic order, or give one to a crystal that really has none."], "caution": "The crystal's structure or ground state is in some doubt; see the notes after the results.", "structure": {"cell": {"a": 6.496, "b": 6.644, "c": 8.543, "beta": 108.7}, "sites": [["Ba", "2e", 0.2152, 0.25, 0.424], ["Eu", "2e", 0.2819, 0.25, 0.9534], ["Si", "2e", 0.7097, 0.25, 0.8034], ["S", "2e", 0.8861, 0.25, 0.0584], ["S", "2e", 0.9075, 0.25, 0.6472], ["S", "4f", 0.502, 0.4988, 0.2503]], "relaxed_in": "r²SCAN+rVV10", "starting_structure": "a guess, made by putting other elements into another crystal's structure, and relaxing or resizing it with learned potentials"}, "values": {"curie_temperature_K": 2.0, "mean_field_temperature_K": 3.9, "curie_weiss_temperature_K": 3.9, "model_keeps_the_order": true, "magnon_bandwidth_meV": 0.53, "spin_wave_stiffness_meV_Å2": 0.69, "exchange_stiffness_pJ_per_m": 0.01, "mean_spins_with_what_they_induce_μB": {"Eu": 7.0}, "chief_couplings": [{"pair": "Eu–Eu", "distance_Å": 4.27, "neighbours": 2, "J_meV": 0.37}, {"pair": "Eu–Eu", "distance_Å": 5.19, "neighbours": 2, "J_meV": 0.08}, {"pair": "Eu–Eu", "distance_Å": 6.5, "neighbours": 2, "J_meV": 0.03}, {"pair": "Eu–Eu", "distance_Å": 6.64, "neighbours": 2, "J_meV": 0.01}]}, "ground_state": {"method": "r²SCAN+rVV10", "program": "dft", "energy_above_hull_meV_per_atom": 0, "magnetic_order": "ferromagnetic", "kind_of_order_is_decided_in_this_method": false}, "notes_on_the_results": {"notes": ["Europium's couplings are weak, so they can be sensitive to the PAW data, to the U, and to the orbitals on which that acts, which here are orthogonalised pseudo-atomic ones.", "In this calculation it is an insulator.", "All of one atom's couplings add up to: Eu +1.01 meV. The model fades them out between 7 and 14 Å, and each sum is of the faded ones, though the chief couplings are given whole.", "In the model this order is stable against every small turn, so no spiral, canting or other order lies lower.", "The magnons are from linear spin-wave theory without anisotropy. Their stiffness is the geometric mean of three principal values that run from 0.17 to 1.6 meV Å².", "The response is on a k-mesh of 60 points, with a smearing of 0.05 eV.", "The remaining notes are on the crystal's structure and ground state.", "The magnetic order is undecided, since the lowest states are too close to rank with confidence.", "The gap depends on the order: in r²SCAN+rVV10 and on the same k-points, another state, with opposed spins and no net moment, has a gap that is 0.08 eV wider."]}, "run_times": {"this_property": ["r²SCAN+U single point (14 atoms, 48 k-points, spin-polarised, light settings): 28 s on 4 vCPUs (Intel Xeon).", "r²SCAN+U single point with exchange couplings (14 atoms, 60 k-points, spin-polarised): 10 min on 8 vCPUs (Intel Xeon).", "UppASD, classical Heisenberg Monte Carlo temperature scan with the model's ground state and spin waves (2 spins and 64 couplings per cell, supercells of some thousands of spins): 79 s on 2 vCPUs (AMD EPYC).", "Together these used 85 vCPU-minutes."]}}